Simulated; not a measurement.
{"formula": "Ba4TeI4", "space_group": "C2/m", "property": "plasma frequency and Fermi velocity", "method": {"name": "r²SCAN+rVV10", "program": "The DFT code and BoltzTraP2 26.3.1", "known_error": "In our tests on 28 metals, its plasma frequencies missed the measured ones by 13% in the median and were mostly too high, most of all in the magnets Fe and FeSn, at 1.7 and 2.6 times the measured."}, "notes": ["BoltzTraP2 interpolated the bands from 1009 irreducible k-points. The sums over the Fermi surface are at 300 K, without spin–orbit coupling. The plasma frequency is Drude's, unscreened. All electrons are taken to have one mean free path λ, which isn't calculated. Correlations that make electrons heavier are left out."], "structure": {"cell": {"a": 15.844, "b": 4.917, "c": 11.94, "beta": 119.48}, "sites": [["Ba", "4i", 0.1936, 0, 0.2968], ["Ba", "4i", 0.3974, 0, 0.0894], ["Te", "2a", 0, 0, 0], ["I", "4i", 0.1884, 0, 0.7803], ["I", "4i", 0.4056, 0, 0.5952]], "relaxed_in": "r²SCAN+rVV10", "starting_structure": "a calculated one from the Alexandria database"}, "values": {"plasma_frequency_eV": 2.37, "rms_fermi_velocity_1e5_m_per_s": 4.6, "resistivity_times_mean_free_path_1e-16_ohm_m2": 42.8, "lowest_plasma_frequency_eV": 1.54, "highest_plasma_frequency_eV": 2.9, "resistivity_times_mean_free_path_along_best_axis_1e-16_ohm_m2": 28.9, "resistivity_times_mean_free_path_along_worst_axis_1e-16_ohm_m2": 93.1}, "ground_state": {"method": "r²SCAN+rVV10", "program": "dft", "energy_above_hull_meV_per_atom": 29, "magnetic_order": "none"}, "notes_on_the_results": {"notes": ["The plasma frequency is 2.90 eV at 3° from a, 2.46 along b and 1.54 at 3° from the normal to the ab plane, with a root mean square of 2.37. On their own k-mesh, these sums have 0.46 states per eV and atom at the Fermi level.", "The resistivity times λ is 28.9 × 10⁻¹⁶ Ω m² at 2° from a, 40.3 along b and 93.1 at 2° from the normal to the ab plane, with a harmonic mean of 42.8."]}, "run_times": {"this_property": ["r²SCAN+rVV10 single point with band energies, 7 runs (9 atoms, 108 k-points): from 8 s (bands at 144 k-points) to 36 s (bands at 320 k-points) on 16 vCPUs, summing to 2.2 min.", "BoltzTraP2, band interpolation and Boltzmann transport, 4 runs (9 atoms): from 2 s (3 bands, 58 irreducible k-points) to 6 s (4 bands, 1,009 irreducible k-points) on 4 vCPUs (AMD EPYC), summing to 13 s.", "Together these used 36 vCPU-minutes."]}}